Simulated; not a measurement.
{"formula": "NiIr3O6", "space_group": "P2/m", "property": "magnetic moments under pressure", "method": {"name": "r²SCAN+U (U = 2.4 eV on Ni), from cells of slightly less and more volume with the shape and atoms relaxed, at 0 K", "program": "dft", "known_error": "In our tests of r²SCAN on three strongly magnetic metals, the net moment's fall with pressure was within 12% of the measured one in two of them, but three times too small in YFe₂, and in 29 crystals whose d ln m/d ln V was 1 or more, another meta-GGA found no magnetic order in half, and typically differed by a factor of two in the rest."}, "notes": ["The values leave out spin–orbit coupling.", "The remaining notes are on the crystal's structure and ground state.", "r²SCAN+U can choose the wrong magnetic order, or give one to a crystal that really has none.", "With a U, an order of the d orbitals can distort a crystal far more than it really does."], "caution": "The crystal's structure or ground state is in some doubt; see the notes after the results.", "structure": {"cell": {"a": 6.062, "b": 3.107, "c": 6.201, "beta": 109.31}, "sites": [["Ni", "1a", 0, 0, 0], ["Ir", "1e", 0.5, 0.5, 0], ["Ir", "1f", 0, 0.5, 0.5], ["Ir", "1g", 0.5, 0, 0.5], ["O", "2m", 0.1887, 0, 0.4883], ["O", "2m", 0.4015, 0, 0.1622], ["O", "2n", 0.1338, 0.5, 0.8468]], "relaxed_in": "r²SCAN+U (U = 2.4 eV on Ni)", "starting_structure": "a calculated one from the Alexandria database"}, "values": {"log_moment_slope_with_log_volume": 0.01, "hydrostatic_bulk_modulus_GPa": 231}, "ground_state": {"method": "r²SCAN+U", "program": "dft", "energy_above_hull_meV_per_atom": 148, "magnetic_order": "ferromagnetic"}, "notes_on_the_results": {"notes": ["With 2% less and more volume (steps of 0.02 in ln V), and the shape and atoms relaxed, in the same magnetic order, the pressure changes by +4.84 and −4.40 GPa, which is a bulk modulus of 231 GPa. Each 1% of volume changes a by 0.25%, b by 0.34% and c by 0.33%, and the angles too.", "The integral of the spin density's size, which is 0.22 μB per atom, changes by −0.25% when squeezed and by −0.20% when stretched, so d ln m/d ln V is 0.01. The net moment changes by −0.011 and +0.009 μB per formula unit.", "The remaining notes are on the crystal's structure and ground state.", "The crystal's relaxation began in space group Cmmm with 10 atoms in the primitive cell, and didn't keep that symmetry.", "The crystal comes out as a metal with its U, which suits insulators: a U favours moments, and an order of charges or orbitals that would open a gap can be missed.", "Spin–orbit coupling takes the ground state's density of states at the Fermi level from 0.32 to 0.38 per eV per atom."]}, "run_times": {"this_property": ["r²SCAN+U relaxation in a fixed cell, 7 runs (20 atoms, 384 k-points, spin-polarised): from 53 s (2 steps) to 1.8 min (4 steps) on 16 vCPUs (AMD EPYC), summing to 10 min."]}}